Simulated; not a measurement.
{"formula": "Sc4Zr2S9", "space_group": "P-3c1", "property": "Bader charges", "method": {"name": "r²SCAN, with Bader's analysis of the density", "program": "our DFT code", "known_error": "In our tests on over 100 crystals, our DFT code's and VASP's mean charges of an element differed by 0.01 e in the median, and by about 0.3 e at most, in perchlorates, where our DFT code's match a calculation with all the electrons."}, "notes": ["A Bader charge is not an oxidation state: in a salt it's usually smaller, and in an alloy it also counts how the atoms share the space.", "Our own script averages the atoms' charges, and gives any maximum of the density on a bond between two like atoms of a non-metal or metalloid to those atoms.", "Electrons between the atoms, as in an electride, count as an atom's unless the density has a maximum there."], "structure": {"cell": {"a": 6.452, "c": 17.697}, "sites": [["Sc", "4d", "1/3", "2/3", 0.0137], ["Sc", "4d", "1/3", "2/3", 0.3251], ["Zr", "4c", 0, 0, 0.1627], ["S", "6f", 0.3213, 0, 0.25], ["S", "12g", 0.0242, 0.3536, 0.9174]], "relaxed_in": "r²SCAN", "starting_structure": "a calculated one from the Alexandria database"}, "values": {"mean_charges_e": {"Sc": 1.86, "Zr": 1.99, "S": -1.27}, "mean_basin_volumes_Å3": {"Sc": 10.3, "Zr": 13.5, "S": 27.9}}, "ground_state": {"method": "r²SCAN", "program": "our DFT code", "energy_above_hull_meV_per_atom": 69, "magnetic_order": "none"}, "notes_on_the_results": {"notes": ["The remaining notes are on the crystal's structure and ground state.", "The ground state's Fermi level lies about 0.5 eV above a gap of about 1.4 eV, with 4 electrons between them for every 30 atoms."]}, "run_times": {"this_property": ["Our DFT code, r²SCAN single point with Bader charges (30 atoms, 144 k-points): 12 s on 16 vCPUs (AMD EPYC)."]}}